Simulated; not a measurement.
{"film": "NbSi2", "face": "NbSi₂(10-12)", "precursor": "NbH3Cp2", "co_reactants": ["SiHCl3", "H2"], "abbreviations": {"CpH": "cyclopentadiene, C5H6", "Cp": "cyclopentadienyl, C5H5"}, "about": "A calculated cycle of thermal atomic layer deposition (ALD), in growth on one face of the film itself, so it says nothing of nucleation on another material. Its values are calculated, and use a measurement only where they say so. The precursor and the process may never have been tried, and volatility wasn't calculated. * marks an adsorbed species, (g) a gas and (s) a solid. Formulas show which atoms are joined, and no multiple bonds.", "caveat": "In rev-vdW-DF2's tests of this slab with Cl, CO and an adatom, a finer k-mesh than the energies' moved an energy of adsorption by up to 0.006 eV (0.5%), a wider cell (where the site was the same) by 0.01 eV (1.0%), and more held layers by 0.03 eV (2.5%), where the percentages are of those energies' mean size.", "series": ["Thermal ALD on NbSi₂(10-12) with SiHCl3 and then H2, in which the metal's precursor changes", "Thermal ALD on NbSi₂(10-12) from NbH3Cp2, in which the co-reactant changes", "Thermal ALD from NbH3Cp2 and SiHCl3 and then H2, in which the film or its face changes"], "conditions": "NbH3Cp2 at 10 Pa for 2 s, then SiHCl3 at 100 Pa for 10 s, then H2 at 100 Pa for 10 s, each followed by 5 s in vacuum.", "method": {"slab": "The slab was cut from the crystal at rev-vdW-DF2's lattice (a = 4.810, c = 6.607 Å), and is 7.6 Å thick, with its lowest 52% of atoms held and Si outermost. In rev-vdW-DF2 it had the lowest surface energy, by only 1 to 3%, of 24 endings of 6 low-index faces that aren't polar, each in its smallest cell, at chemical potentials midway between those of the film's equilibria with its two neighbouring solids.", "dft": "Plane-wave PAW DFT in our DFT code. Each adsorbed fragment and each step was calculated alone on a slab about 11 to 14 Å wide. Learned potentials proposed poses and paths, and rev-vdW-DF2 gave the structures and the adsorbates' harmonic vibrations. r²SCAN+rVV10, optB88-vdW and RPBE are single points on those. optB88-vdW is close kin to rev-vdW-DF2, so their agreement shows little. RPBE has no dispersion, and can leave a molecule unbound on those structures, which acts as a false barrier to its landing, so its kinetics means little for bulky precursors.", "network": "The steps were listed by rule: the loss of each ligand, the scissions of small fragments, chosen transfers of H and of ligands, and the ways to volatile products. A step outside that list may be faster. A metal complex or silane that any of our cycles doses is taken only in the pose in which it lands, even where a step makes it on the face. Some have a form that is lower by 0.2 to about 2 eV, so such a step can be far too slow. A larger ligand breaks down only by the one or two routes that a rough search with the learned potential PET-MAD found easiest, and takes H in one order. That choice matters: for one Ru precursor, adding other cycles' carbon fragments cut the growth 7 to 600 times, and the precursor's own deposition thousands of times.", "rates": "Harmonic transition-state theory, on the adsorbates' own modes less a saddle's lowest, with those under 50 cm⁻¹ raised to that, and ideal gases with their full entropy. There's no tunnelling, and equivalent paths count once. Diffusion and a molecule's landing in its adsorbed state are assumed to have no barrier. An atom joins or leaves a solid, with no barrier, as a bare adatom. On a flat face a lone one usually lies well above the solid, so the last ligand may leave more easily at a real step or island. A metal atom can also do so with one of the face's O, as at a kink, and in a further run with one halogen. Either can give etching, which may or may not be real. Where DFT's layers of a compound film's own elements, or of Al or Zn, gather into islands, atoms also pass straight between those and the solids, which can speed etching as well as growth, though a step's values are a lone adatom's. Other atoms first have to leave theirs.", "simulation": "Our own mean-field rate equations, with 15 sites a nm² and nothing fitted to measurements, ran from the clean face for up to 100 cycles. Residues can go on building up for thousands, so even a growth that isn't marked as still changing may later fall, or stop. By-products never return, one with a metal, Si or B but no C or H leaves no faster than its vapour pressure in that functional allows (where it isn't also a reactant, and the calculated solids and 100 Pa of O2 can make it up; RPBE's is often many powers of ten above the others', and can give false etching), and the face keeps its structure. In a cycle, residues stay on top and block the face, and a solid that their chemical potentials favour is only noted. The precursor was also run by itself, on the steps that all its cycles on this face share, and once more with its metal's carbides, nitrides, oxides and phosphides free to grow and one atomic layer of the film within reach. Any carbon of its own can also become graphite, with no barrier, in a third such run, and in no other. In those three its own O, and its N except on a nitride, are crowded as its other fragments are. No other solid has a surface of its own, so the model can miss the growth of an oxide that ends a real window. The cycles ended sooner only where they repeated exactly, or were very slow to integrate. Any others are marked as still changing if their deposit varied by over 5% plus 0.005 atoms a nm² in the last 30, unless they swing. A swing's mean can depend on the time steps. The metal and each calculated compound of the film's two elements can grow, with no barrier to nucleation or to mixing, though a bare metal atom reaches a compound only through its pure solid, and one atomic layer of the earlier film can react in each cycle, or in the whole of a reactant's run by itself. Many windows rest on that depth. Si or B that nothing takes up stays adsorbed, so its dose limits itself by assumption. Bare foreign adatoms that are under 1e-20 a site name no solid, unless the face also holds islands of them, or bare carbon chains.", "crowding": "A fragment's binding weakens as in DFT's layers of it, or of one with the same two or more atoms other than H, and steeply beyond the densest, which a small cell can make too sharp for a large ligand. Any other, and NH3, is raised by the layer's spreading pressure times its van der Waals footprint, and if it's volatile by at most its binding. Any attraction in DFT's layers is left out, unless single atoms gather into islands. A gas with a calculated vapour pressure counts as volatile above 1e-4 Pa, a sharp switch that can itself start or stop the growth. Only this cycle's own layers lend their curves, so another cycle on this face may crowd the same fragment differently. A molecule that may lie on top of the layer takes almost no room, so one that evaporates slowly can pile up past a layer. A metal complex's saddle is raised as its reactants are, and any other by the mean of its two sides. There are no hydrogen bonds between unlike species, so NH3 and H2O are hindered too much. In 5678 of our rev-vdW-DF2 calculations of a fragment or a saddle in a layer of another, made after this rule was chosen, the mean rise was 0.52 eV, and 0.80 eV by this rule, whose mean error was 0.50 eV (77% of the rises' mean size). 40% of those layers were of O, CO, Cl or F, and 75% on pure metals. A full layer can jam, since a step's products need their whole size in it, which can give a false lack of growth. Growth can be very sensitive to those sizes: making one residue 7% smaller cut one cycle's a hundredfold, and giving fragments that differ only in H their own sizes, in place of one, moved some onsets by over 200 K, in several functionals alike. The model also assumes that H crowds only H, that bare metal atoms crowd only each other, that a co-reactant's own O, N, halogen, Si, B, Al or Zn species crowd only each other (but for O beside a halide or oxide precursor), and that all the rest crowd each other. In DFT's layers those groups do crowd each other. The assumption stands in for a real layer's defects and for reactions on top of it, so the groups' amounts can add up to more than a real face holds. One further run has a single group. Where a layer was calculated in two cells, and its lone fragment binds more strongly in the wider one than in the narrower, that gain is left out, as is any smaller repulsion."}, "checks_against_measurements": ["This model missed our pass mark against published processes (70% of each outcome right, and temperatures within 50 K, better than guessing their median and 75% in order). So did an earlier version, whose cases guided its changes. It ran at its own doses, on flat faces, and is fitted to no case, but wasn't built blind to any. Growth counted, self-limited or not, at any temperature that the paper tried, unless one foreign solid stayed favoured. The figures are rev-vdW-DF2's. Its new cases are too few for a pass. Of 6 processes that grew the metal, it grew it in 3, but all of those are just old cases with one more dose. In 6 that grew an oxide or a nitride, it grew no metal, but nothing else either. For 7 precursors, its temperatures of decomposition were a mean 219 K from the published ones (42% of the absolute temperature; +162 K with its sign), or 120 K (23%; +40 K) if their carbon can become graphite, against 85 K for guessing their median. Many of the published ones are only upper bounds, and one is disputed. On the old cases, which are no test of the changes, it grew the metal in 19 of the 24 that did (RPBE in 4, and rev-vdW-DF2 in 2 if every adsorbate crowds every other), and wrongly in 3 of the 11 that didn't. It was off by 78 K (16%; +58 K) in 18 lowest reported temperatures of growth, against 47 K for guessing, and by 267 K (50%; +255 K) in 8 of decomposition, or 126 K (24%; +37 K) with graphite, against 86 K. Temperatures outside 50 to 650 °C count as those ends, and without graphite 9 of the 15 precursors didn't decompose below 650 °C. Most of the processes that grew the metal burn the ligands of Ru, Rh or Ir, and none confirms the model's growth from a chloride, or of a silicide or an aluminide.", "Against the tabulated enthalpies of 26 whole reactions of 12 precursors (halides, carbonyls and RuO₄), for each molecule of precursor, the mean absolute error was 1.57 eV (47% of the mean size) in rev-vdW-DF2, 1.59 (47%) in r²SCAN+rVV10, 1.94 (57%) in optB88-vdW and 1.76 (52%) in RPBE. Every one was too far uphill in every method, so the methods' spread doesn't show this error. VASP repeated three of them in all but RPBE, and was a further 0.05 to 0.36 eV uphill (2% to 13% of the error). In rev-vdW-DF2, 93 differences between them of over 0.3 eV (5.1 on average) were 15% off, and 95% had the right sign. So rev-vdW-DF2 missed our pass mark (0.5 eV and 15%). For 3 that burn two precursors' ligands, the mean absolute error was 5.53 eV (8.9% of the mean size) in rev-vdW-DF2, 4.46 (7.1%) in r²SCAN+rVV10, 5.67 (9.1%) in optB88-vdW and 4.88 (7.8%) in RPBE. So rev-vdW-DF2 missed our pass mark (the same).", "Against 15 barriers of small molecules on Ru, Rh, Ir and NiAl, derived from measurements (three are those of functionals that match molecular beams, one of them RPBE), the mean absolute error was 0.41 eV (46% of the mean size) in rev-vdW-DF2, 0.50 (55%) in r²SCAN+rVV10, 0.35 (39%) in optB88-vdW and 0.16 (18%) in RPBE. On average rev-vdW-DF2 put the 7 from the gas 0.56 eV (77%) too low, the 5 splittings on the surface 0.29 eV (31%) too low and the 3 recombinations 0.28 eV (22%) too high. In rev-vdW-DF2, 29 differences between them of over 0.2 eV (0.87 on average) were 58% off, and 86% had the right sign. So rev-vdW-DF2 missed our pass mark (0.2 eV and 25%, with differences under 50% off and 85% right in sign). RPBE met it. Trends between faces are barely tested. No measured case had a halogen, a precursor or a large ligand, or was on Mo or a silicide.", "Against 9 binding energies of H, O and small molecules on Ru, Rh and Ir, derived from measurements, the mean absolute error was 0.33 eV (29% of the mean size) in rev-vdW-DF2, 0.49 (43%) in r²SCAN+rVV10, 0.33 (29%) in optB88-vdW and 0.29 (25%) in RPBE. In rev-vdW-DF2, all of them were too strong. RPBE's error is mostly that of NH₃ and two alkanes, which it binds too weakly or not at all. In rev-vdW-DF2, 7 differences between them of over 0.2 eV (0.61 on average) were 25% off, and 100% had the right sign. So rev-vdW-DF2 missed our pass mark (0.2 eV and 25%, with differences under 50% off and 85% right in sign). Trends between faces are barely tested. No measured case had a halogen, a precursor or a large ligand, or was on Mo or a compound."], "this_network": {"fragments": 93, "steps": {"with a saddle": 121, "with no saddle on their lowest proposed path": 2, "with an estimated top": 6, "dropped, since a fragment of theirs falls apart by itself": 1}, "layers": 14}, "how_steps_are_given": "Each functional's list is the reaction energy and the barrier (electronic, in eV), and log10 of the rate constant per second at 200, 300 and 400 °C. All are for the bare face, and count from reactants that lie apart, so crowding changes them. A rate is the constant times each reactant's coverage, and a landing's is for one site at its dose's pressure. The bonds and the prefactor are rev-vdW-DF2's, and the prefactor goes with the electronic barrier at 300 °C. The lists of fastest steps rank only scissions, chosen transfers and desorption, and not additions or most other reverse steps, which may be faster.", "cycle": {"simulation": "rev-vdW-DF2's at 400 °C", "outcome": "etching, with solid C favoured", "route": "A closed route for one unit of film, which doesn't run at any useful rate. It's pieced together from the commonest steps in any of that simulation's cycles, with a preference for taking up a co-reactant and for ordinary by-products.", "net": {"reaction": "NbH3Cp2(g) + 2 SiHCl3(g) + 3/2 H2(g) → NbSi2(s) + 2 CpH(g) + 6 HCl(g)", "electronic energy, and free energy at 200, 300 and 400 °C with each gas at 1 bar, in eV": {"rev-vdW-DF2": [4.01, 1.6, 1.09, 0.59], "r²SCAN+rVV10": [4.52, 2.11, 1.6, 1.1], "optB88-vdW": [4.55, 2.14, 1.63, 1.14], "RPBE": [3.46, 1.05, 0.54, 0.04]}, "agreement": "The functionals agree on the sign at 300 °C, where they differ by up to 1.09 eV, or 90% of its mean size.", "by_other_methods": {"about": "Enthalpy at 298 K, partly from measurement. The gases and the solid's free atoms are in each method, in Gaussians, with rev-vdW-DF2's vibrations. The atoms condense by their elements' measured enthalpies of sublimation (CRC Handbook, 2000), and a compound forms from its elements in rev-vdW-DF2. It has no spin–orbit coupling, whose lowering of a heavy atom would put deposition further downhill. No rate or simulation uses it. Against the tabulated enthalpies of 12 reductions of gaseous halides and oxides by H₂, the mean absolute error was 0.46 eV (20% of the mean size) in ωB97M-V, 0.55 (23%) in ωB97M(2) and 0.35 (15%) in CCSD(T). So ωB97M-V missed our pass mark (0.5 eV and 15%). On the 26 reactions by which the slabs' methods were checked, the mean absolute error was 0.72 eV (21% of the mean size) in ωB97M-V, 0.85 (25%) in ωB97M(2) and 0.32 (9.4%) in CCSD(T). On the 3 that burn ligands, the mean absolute error was 1.68 eV (2.7% of the mean size) in ωB97M-V, 1.68 (2.7%) in ωB97M(2) and 0.32 (2.1%) in CCSD(T) (on the 1 that gave a value). No scored case had Rh or Ir.", "enthalpy_at_25_°C_eV": {"CCSD(T)": 3.76, "ωB97M-V": 3.71, "ωB97M(2)": 4.0}}}, "doses": [{"dose": "NbH3Cp2", "sum": "3/7 NbSi2(s) + NbH3Cp2(g) → 2/7 Nb5Si3(s) + 2 CpH(g) + 1/2 H2(g)", "steps": [{"step": "NbH3Cp2(g) → NbH3Cp2*", "rev-vdW-DF2": [-1.51, 0.0, 3.7, 3.7, 3.7], "r²SCAN+rVV10": [-1.64, 0.0, 3.7, 3.7, 3.7], "optB88-vdW": [-1.54, 0.0, 3.7, 3.7, 3.7], "RPBE": [-0.16, 0.0, 0.2, 0.1, 0.1]}, {"step": "NbH3Cp2* → NbH2Cp2* + H*", "rev-vdW-DF2": [-1.08, 0.28, 10.2, 10.6, 10.8], "r²SCAN+rVV10": [-1.2, 0.25, 10.6, 10.9, 11.1], "optB88-vdW": [-1.03, 0.42, 8.8, 9.4, 9.9], "RPBE": [-0.94, 0.78, 4.9, 6.2, 7.2], "bonds_at_the_saddle": "Nb–H 2.72 Å", "log10_prefactor": 13.1}, {"step": "NbH2Cp2* → NbH2(Cp)* + (Cp)*", "rev-vdW-DF2": [-0.92, 0.7, 5.7, 6.9, 7.8], "r²SCAN+rVV10": [-0.97, 0.67, 6.1, 7.3, 8.1], "optB88-vdW": [-0.84, 0.78, 4.9, 6.3, 7.2], "RPBE": [-0.66, 1.1, 1.5, 3.4, 4.8], "bonds_at_the_saddle": "Nb–C 3.05 Å", "log10_prefactor": 13.1}, {"step": "NbH2(Cp)* → NbH(Cp)* + H*", "rev-vdW-DF2": [-0.22, 0.25, 10.7, 11.2, 11.5], "r²SCAN+rVV10": [-0.32, 0.14, 12.0, 12.2, 12.4], "optB88-vdW": [-0.18, 0.28, 10.4, 10.9, 11.3], "RPBE": [-0.41, 0.07, 12.7, 12.8, 12.8], "bonds_at_the_saddle": "Nb–H 2.45 Å", "log10_prefactor": 13.4}, {"step": "NbH(Cp)* → Nb(Cp)* + H*", "rev-vdW-DF2": [-0.06, 0.54, 8.1, 9.1, 9.7], "r²SCAN+rVV10": [-0.1, 0.59, 7.6, 8.6, 9.3], "optB88-vdW": [-0.03, 0.56, 7.9, 8.8, 9.5], "RPBE": [-0.1, 0.51, 8.4, 9.3, 9.9], "bonds_at_the_saddle": "Nb–H 2.56 Å", "log10_prefactor": 13.8}, {"step": "Nb(Cp)* → Nb(cyclo[CCHCHCHCH])* + H*", "rev-vdW-DF2": [0.16, 1.55, -2.4, 0.1, 2.0], "r²SCAN+rVV10": [0.12, 1.67, -3.8, -1.0, 1.0], "optB88-vdW": [0.2, 1.66, -3.7, -0.9, 1.1], "RPBE": [0.36, 1.77, -4.8, -1.8, 0.3], "bonds_at_the_saddle": "C–H 1.71 Å", "log10_prefactor": 13.8}, {"step": "Nb(cyclo[CCHCHCHCH])* → Nb* + cyclo[CCHCHCHCH]*", "note": "Its top is the highest of several saddles.", "rev-vdW-DF2": [1.46, 2.76, -15.9, -10.8, -7.2], "r²SCAN+rVV10": [1.2, 2.89, -17.2, -11.9, -8.2], "optB88-vdW": [1.45, 2.73, -15.5, -10.5, -7.0], "RPBE": [1.72, 2.91, -17.4, -12.1, -8.3], "bonds_at_the_saddle": "Nb–C 3.70 Å", "log10_prefactor": 13.5}, {"step": "cyclo[CCHCHCHCH]* + H* → (Cp)*", "rev-vdW-DF2": [0.51, 1.48, -0.8, 1.9, 3.8], "r²SCAN+rVV10": [0.63, 1.65, -2.6, 0.4, 2.6], "optB88-vdW": [0.46, 1.45, -0.5, 2.2, 4.0], "RPBE": [0.25, 1.1, 3.2, 5.2, 6.6], "bonds_at_the_saddle": "C–H 1.53 Å", "log10_prefactor": 14.9}, {"step": "(Cp)* + H* → CpH*", "times": "2", "rev-vdW-DF2": [-0.03, 0.97, 2.8, 4.6, 5.8], "r²SCAN+rVV10": [-0.02, 0.99, 2.6, 4.4, 5.7], "optB88-vdW": [-0.03, 0.98, 2.6, 4.4, 5.7], "RPBE": [0.03, 0.9, 3.5, 5.2, 6.3], "bonds_at_the_saddle": "C–H 1.43 Å", "log10_prefactor": 13.1}, {"step": "CpH* → CpH(g)", "times": "2", "rev-vdW-DF2": [1.39, 1.39, 4.2, 6.6, 8.3], "r²SCAN+rVV10": [1.61, 1.61, 1.9, 4.7, 6.7], "optB88-vdW": [1.34, 1.34, 4.7, 7.1, 8.7], "RPBE": [0.25, 0.25, 13.0, 13.1, 13.1], "log10_prefactor": 18.9}, {"step": "2 H* → H2*", "times": "1/2", "note": "Its top is the highest of several saddles.", "rev-vdW-DF2": [0.68, 1.35, -0.7, 1.9, 3.7], "r²SCAN+rVV10": [0.78, 1.51, -2.5, 0.4, 2.5], "optB88-vdW": [0.68, 1.31, -0.3, 2.2, 4.0], "RPBE": [0.61, 1.27, 0.1, 2.6, 4.3], "bonds_at_the_saddle": "H–H 0.77 Å", "log10_prefactor": 13.7}, {"step": "H2* → H2(g)", "times": "1/2", "rev-vdW-DF2": [0.23, 0.23, 13.0, 13.1, 13.1], "r²SCAN+rVV10": [0.3, 0.3, 12.4, 12.8, 13.1], "optB88-vdW": [0.16, 0.16, 13.0, 13.1, 13.1], "RPBE": [0.02, 0.02, 13.0, 13.1, 13.1], "log10_prefactor": 15.1}, {"step": "Nb* → Nb(s)", "reaction_energy_eV": {"rev-vdW-DF2": -0.3, "r²SCAN+rVV10": 0.05, "optB88-vdW": -0.34, "RPBE": -0.16}}, {"step": "5/7 NbSi2(s) → 1/7 Nb5Si3(s) + Si*", "times": "3/5", "reaction_energy_eV": {"rev-vdW-DF2": 0.27, "r²SCAN+rVV10": 0.28, "optB88-vdW": 0.15, "RPBE": 0.23}}, {"step": "5/3 Nb(s) + Si* → 1/3 Nb5Si3(s)", "times": "3/5", "reaction_energy_eV": {"rev-vdW-DF2": -1.65, "r²SCAN+rVV10": -1.94, "optB88-vdW": -1.52, "RPBE": -1.67}}]}, {"dose": "SiHCl3", "sum": "2/7 Nb5Si3(s) + 2 SiHCl3(g) → 10/7 NbSi2(s) + 2 HCl(g) + 4 Cl*", "steps": [{"step": "SiHCl3(g) → SiHCl3*", "times": "2", "rev-vdW-DF2": [-0.4, 0.0, 4.8, 4.8, 4.7], "r²SCAN+rVV10": [-0.4, 0.0, 4.8, 4.8, 4.8], "optB88-vdW": [-0.5, 0.0, 4.8, 4.8, 4.8], "RPBE": [0.21, 0.21, -1.0, -0.3, 0.2]}, {"step": "SiHCl3* → SiCl3* + H*", "times": "2", "rev-vdW-DF2": [-0.94, 0.14, 10.8, 11.0, 11.1], "r²SCAN+rVV10": [-0.9, 0.14, 10.7, 10.9, 11.1], "optB88-vdW": [-0.79, 0.21, 10.0, 10.3, 10.6], "RPBE": [-0.47, 0.43, 7.7, 8.4, 8.9], "bonds_at_the_saddle": "Si–H 1.55 Å", "log10_prefactor": 12.2}, {"step": "SiCl3* → SiCl2* + Cl*", "times": "2", "rev-vdW-DF2": [-0.39, 0.12, 11.2, 11.4, 11.6], "r²SCAN+rVV10": [-0.5, 0.15, 10.9, 11.1, 11.3], "optB88-vdW": [-0.38, 0.15, 10.9, 11.1, 11.3], "RPBE": [-0.44, 0.2, 10.4, 10.8, 11.0], "bonds_at_the_saddle": "Cl–Si 2.42 Å", "log10_prefactor": 12.5}, {"step": "SiCl2* → SiCl* + Cl*", "times": "2", "rev-vdW-DF2": [-0.88, 0.21, 10.2, 10.6, 10.9], "r²SCAN+rVV10": [-0.96, 0.3, 9.2, 9.8, 10.2], "optB88-vdW": [-0.76, 0.31, 9.1, 9.7, 10.1], "RPBE": [-0.69, 0.27, 9.6, 10.1, 10.4], "bonds_at_the_saddle": "Si–Cl 2.34 Å", "log10_prefactor": 12.4}, {"step": "SiCl* → Cl* + Si*", "times": "2", "rev-vdW-DF2": [-0.1, 0.69, 5.3, 6.6, 7.5], "r²SCAN+rVV10": [-0.1, 0.89, 3.1, 4.8, 5.9], "optB88-vdW": [-0.16, 0.71, 5.1, 6.4, 7.3], "RPBE": [0.0, 0.83, 3.8, 5.3, 6.4], "bonds_at_the_saddle": "Si–Cl 2.62 Å", "log10_prefactor": 12.6}, {"step": "1/7 Nb5Si3(s) + Si* → 5/7 NbSi2(s)", "times": "2", "reaction_energy_eV": {"rev-vdW-DF2": -0.27, "r²SCAN+rVV10": -0.28, "optB88-vdW": -0.15, "RPBE": -0.23}}, {"step": "Cl* + H* → HCl*", "times": "2", "rev-vdW-DF2": [1.67, 1.72, -4.6, -1.4, 0.9], "r²SCAN+rVV10": [1.86, 1.88, -6.3, -2.8, -0.3], "optB88-vdW": [1.62, 1.7, -4.4, -1.2, 1.0], "RPBE": [1.36, 1.48, -2.0, 0.8, 2.7], "bonds_at_the_saddle": "Cl–H 1.36 Å", "log10_prefactor": 13.7}, {"step": "HCl* → HCl(g)", "times": "2", "rev-vdW-DF2": [0.23, 0.23, 11.8, 12.1, 12.3], "r²SCAN+rVV10": [0.23, 0.23, 11.9, 12.1, 12.3], "optB88-vdW": [0.27, 0.27, 11.4, 11.8, 12.0], "RPBE": [-0.02, 0.0, 13.0, 13.1, 13.1], "log10_prefactor": 14.1}]}, {"dose": "H2", "sum": "2 H2(g) + 4 Cl* → 4 HCl(g)", "steps": [{"step": "H2(g) → H2*", "times": "2", "rev-vdW-DF2": [-0.23, 0.0, 5.5, 5.3, 5.2], "r²SCAN+rVV10": [-0.3, 0.0, 5.8, 5.7, 5.7], "optB88-vdW": [-0.16, 0.0, 4.9, 4.8, 4.7], "RPBE": [-0.02, 0.0, 3.3, 3.5, 3.6]}, {"step": "H2* → 2 H*", "times": "2", "note": "Its top is the highest of several saddles.", "rev-vdW-DF2": [-0.68, 0.67, 6.6, 7.8, 8.7], "r²SCAN+rVV10": [-0.78, 0.73, 6.0, 7.3, 8.3], "optB88-vdW": [-0.68, 0.63, 7.0, 8.2, 9.1], "RPBE": [-0.61, 0.65, 6.8, 8.0, 8.9], "bonds_at_the_saddle": "H–H 0.77 Å", "log10_prefactor": 13.7}, {"step": "Cl* + H* → HCl*", "times": "4", "values": "as above"}, {"step": "HCl* → HCl(g)", "times": "4", "values": "as above"}]}]}, "competing_reactions": {"fastest_steps_of_each_reactant_and_ligand": {"NbH3Cp2*": [{"step": "NbH3Cp2* → NbH3(cyclo[CCHCHCHCH])(Cp)* + H*", "rev-vdW-DF2": [-0.82, 0.33, 11.1, 11.4, 11.6], "r²SCAN+rVV10": [-0.92, 0.46, 9.6, 10.1, 10.6], "optB88-vdW": [-0.66, 0.48, 9.4, 10.0, 10.4], "RPBE": [-0.31, 0.83, 5.7, 7.0, 7.8], "bonds_at_the_saddle": "C–H 1.44 Å", "log10_prefactor": 14.2}, {"step": "NbH3Cp2* → NbH2Cp2* + H*", "values": "as above"}, {"step": "NbH3Cp2* → NbH3(Cp)* + (Cp)*", "rev-vdW-DF2": [-1.43, 0.37, 8.8, 9.3, 9.7], "r²SCAN+rVV10": [-1.52, 0.46, 7.9, 8.6, 9.1], "optB88-vdW": [-1.28, 0.44, 8.1, 8.8, 9.3], "RPBE": [-1.0, 0.71, 5.1, 6.3, 7.2], "bonds_at_the_saddle": "Nb–C 2.73 Å", "log10_prefactor": 12.6}, {"step": "NbH3Cp2* → NbH3Cp2(g)", "rev-vdW-DF2": [1.51, 1.51, 2.1, 4.8, 6.6], "r²SCAN+rVV10": [1.64, 1.64, 0.6, 3.5, 5.6], "optB88-vdW": [1.54, 1.54, 1.7, 4.4, 6.3], "RPBE": [0.16, 0.16, 13.0, 13.1, 13.1], "log10_prefactor": 18.0}], "SiHCl3*": [{"step": "SiHCl3* → SiHCl3(g)", "rev-vdW-DF2": [0.4, 0.4, 12.3, 12.8, 13.1], "r²SCAN+rVV10": [0.4, 0.4, 12.3, 12.8, 13.1], "optB88-vdW": [0.5, 0.5, 11.2, 11.9, 12.4], "RPBE": [-0.21, 0.0, 13.0, 13.1, 13.1], "log10_prefactor": 16.3}, {"step": "SiHCl3* → SiHCl2* + Cl*", "note": "Its top isn't a converged saddle, but is held where a learned potential's was.", "rev-vdW-DF2": [-1.12, 0.05, 11.6, 11.7, 11.7], "r²SCAN+rVV10": [-1.18, 0.03, 11.9, 11.9, 11.9], "optB88-vdW": [-0.98, 0.14, 10.7, 10.9, 11.1], "RPBE": [-0.65, 0.27, 9.3, 9.7, 10.1], "log10_prefactor": 12.1}, {"step": "SiHCl3* → SiCl3* + H*", "values": "as above"}], "H2*": [{"step": "H2* → H2(g)", "values": "as above"}, {"step": "H2* → 2 H*", "values": "as above"}], "(Cp)*": [{"step": "(Cp)* → cyclo[CCHCHCHCH]* + H*", "rev-vdW-DF2": [-0.51, 0.97, 4.5, 6.1, 7.2], "r²SCAN+rVV10": [-0.63, 1.01, 4.1, 5.7, 6.9], "optB88-vdW": [-0.46, 0.99, 4.3, 5.9, 7.1], "RPBE": [-0.25, 0.86, 5.7, 7.1, 8.1], "bonds_at_the_saddle": "C–H 1.53 Å", "log10_prefactor": 14.6}, {"step": "(Cp)* → CHCHCHCHCH*", "rev-vdW-DF2": [-0.32, 1.23, 0.1, 2.3, 3.8], "r²SCAN+rVV10": [-0.26, 1.27, -0.3, 1.9, 3.5], "optB88-vdW": [-0.27, 1.32, -0.9, 1.5, 3.1], "RPBE": [0.07, 1.54, -3.2, -0.4, 1.5], "bonds_at_the_saddle": "C–C 2.03 Å", "log10_prefactor": 13.1}]}, "the_precursor_alone": {"about": "One dose and purge of the precursor on the clean face at 400 °C, in rev-vdW-DF2's simulation.", "gases_given_off_less_taken_up_per_nm2": {"H2(g)": 5.9, "NbH3Cp2(g)": -1.9, "C2H2(g)": 0.31, "CpH(g)": 0.015, "SiH4(g)": 0.0076}, "left_on_each_nm2": {"Nb(cyclo[CCHCHCHCH])*": 1.9, "Si*": 1.5, "CHCHCHCC*": 0.96, "CCC*": 0.66, "cyclo[CH(Si)CHCHCHCH]*": 0.27, "cyclo[CCCHCHCH]*": 0.085}, "one_of_its_routes": "NbH3Cp2(g) → Nb(cyclo[CCHCHCHCH])* + CHCHCHCC* + 3 H2(g)", "steps": [{"step": "NbH3Cp2(g) → NbH3Cp2*", "values": "as above"}, {"step": "NbH3Cp2* → NbH3(cyclo[CCHCHCHCH])(Cp)* + H*", "values": "as above"}, {"step": "NbH3(cyclo[CCHCHCHCH])(Cp)* → NbH3(Cp)* + cyclo[CCHCHCHCH]*", "rev-vdW-DF2": [-1.11, 1.2, 1.2, 3.5, 5.1], "r²SCAN+rVV10": [-1.24, 1.38, -0.6, 2.0, 3.8], "optB88-vdW": [-1.07, 1.13, 2.1, 4.2, 5.7], "RPBE": [-0.93, 0.94, 4.1, 5.9, 7.1], "bonds_at_the_saddle": "Nb–C 3.06 Å", "log10_prefactor": 14.1}, {"step": "NbH3(Cp)* → NbH2(Cp)* + H*", "rev-vdW-DF2": [-0.58, 0.31, 10.4, 10.9, 11.3], "r²SCAN+rVV10": [-0.65, 0.33, 10.1, 10.7, 11.1], "optB88-vdW": [-0.59, 0.31, 10.4, 10.9, 11.3], "RPBE": [-0.6, 0.29, 10.5, 11.0, 11.4], "bonds_at_the_saddle": "Nb–H 2.59 Å", "log10_prefactor": 13.6}, {"step": "NbH2(Cp)* → NbH(Cp)* + H*", "values": "as above"}, {"step": "NbH(Cp)* → Nb(Cp)* + H*", "values": "as above"}, {"step": "Nb(Cp)* → Nb(cyclo[CCHCHCHCH])* + H*", "values": "as above"}, {"step": "cyclo[CCHCHCHCH]* → cyclo[CCCHCHCH]* + H*", "rev-vdW-DF2": [-0.41, 1.01, 4.5, 6.0, 7.1], "r²SCAN+rVV10": [-0.51, 1.19, 2.6, 4.5, 5.8], "optB88-vdW": [-0.38, 1.08, 3.8, 5.5, 6.6], "RPBE": [-0.28, 1.09, 3.7, 5.3, 6.6], "bonds_at_the_saddle": "C–H 1.56 Å", "log10_prefactor": 15.0}, {"step": "cyclo[CCCHCHCH]* → CHCHCHCC*", "rev-vdW-DF2": [-0.07, 1.82, -4.8, -1.5, 0.8], "r²SCAN+rVV10": [0.08, 2.07, -7.4, -3.7, -1.0], "optB88-vdW": [-0.06, 1.74, -3.9, -0.8, 1.4], "RPBE": [0.18, 1.68, -3.2, -0.2, 1.9], "bonds_at_the_saddle": "C–C 2.32 Å", "log10_prefactor": 14.5}, {"step": "2 H* → H2*", "times": "3", "values": "as above"}, {"step": "H2* → H2(g)", "times": "3", "values": "as above"}]}, "by_thermodynamics": {"about": "Each reactant's most favourable overall reaction by itself or with the film, whatever its rate, among the calculated solids and this network's gases, by rev-vdW-DF2's free energy at 300 °C.", "NbH3Cp2": {"reaction": "3 NbSi2(s) + NbH3Cp2(g) → 4 NbC(s) + 6 SiC(s) + 13/2 H2(g)", "electronic energy, and free energy at 200, 300 and 400 °C with each gas at 1 bar, in eV": {"rev-vdW-DF2": [-4.3, -8.29, -8.86, -9.45], "r²SCAN+rVV10": [-4.55, -8.54, -9.11, -9.7], "optB88-vdW": [-5.25, -9.25, -9.82, -10.4], "RPBE": [-0.96, -4.95, -5.52, -6.11]}, "agreement": "The functionals agree on the sign at 300 °C, where they differ by up to 4.30 eV, or 52% of its mean size."}, "SiHCl3": {"reaction": "SiHCl3(g) → 1/4 Si(s) + 3/4 SiCl4(g) + 1/2 H2(g)", "electronic energy, and free energy at 200, 300 and 400 °C with each gas at 1 bar, in eV": {"rev-vdW-DF2": [-0.01, -0.08, -0.09, -0.1], "r²SCAN+rVV10": [0.0, -0.07, -0.08, -0.09], "optB88-vdW": [0.0, -0.06, -0.07, -0.09], "RPBE": [0.08, 0.01, 0.0, -0.01]}, "agreement": "The functionals disagree on the sign at 300 °C, where they differ by up to 0.09 eV."}, "H2": "none"}, "decomposition_in_the_gas": {"method": "Single points in Gaussian bases in our DFT code, on PBE0-D3(BJ) structures, for the single steps that a search with the learned potential OrbMol-v2 found likeliest. Saddles have transition-state theory's rates, and bonds that break without one a ceiling, from rejoining at every collision. The rates are for 10 Pa of the vapour in 100 Pa of N2, and are forward ones alone, so less is lost where the products rejoin. Surfaces, chains and routes of several steps aren't counted, and can be far faster. Against 5 measured rates of silanes' and aluminium alkyls' eliminations at high pressure, the rates were off by a mean factor of 18.1 in ωB97M-V, 19.8 in PBE0-D3(BJ) and 86.0 in r²SCAN-D4. As free-energy barriers, in ωB97M-V, 8 differences between them of over 0.2 eV (0.68 on average) were 29% off, and 100% had the right sign. So ωB97M-V missed our pass mark (tenfold, with differences under 50% off and 85% right in sign). No transition metal's rate was checked, nor the slowing at low pressure. These rates aren't in the simulation.", "NbH3Cp2": {"fastest_at_400_°C": "NbH3Cp2 → NbHCp2 + H2", "doubts": ["Some of these results are doubtful; see the notes after them."], "log10 of a ceiling on the calculated channels' forward rate per second at 200, 300 and 400 °C": {"ωB97M-V": [6.1, 6.6, 6.7], "PBE0-D3(BJ)": [5.9, 6.5, 6.7], "r²SCAN-D4": [5.9, 6.5, 6.7], "ωB97M(2)": [5.7, 6.4, 6.7], "CCSD(T)": [5.7, 6.4, 6.7]}, "notes_on_the_results": {"doubts": ["The fastest channel, NbH3Cp2 → NbHCp2 + H2, needs a change of spin, so its real rate may be lower by many powers of ten."]}}, "SiHCl3": {"fastest_at_400_°C": "SiHCl3 → SiCl2 + HCl", "log10 of the calculated channels' forward rate per second at 200, 300 and 400 °C": {"ωB97M-V": [-18.0, -12.5, -8.6], "PBE0-D3(BJ)": [-16.2, -11.0, -7.4], "r²SCAN-D4": [-15.6, -10.5, -7.0], "ωB97M(2)": [-18.8, -13.1, -9.2], "CCSD(T)": [-18.4, -12.8, -8.9]}}, "H2": {"fastest_at_400_°C": "H2 → 2 H", "log10 of a ceiling on the calculated channels' forward rate per second at 200, 300 and 400 °C": {"ωB97M-V": [-39.8, -31.6, -25.8], "PBE0-D3(BJ)": [-38.0, -30.1, -24.5], "r²SCAN-D4": [-39.4, -31.3, -25.6], "ωB97M(2)": [-39.8, -31.6, -25.8], "CCSD(T)": [-40.2, -31.9, -26.1]}}}}, "simulated_growth": {"about": "Simulated every 25 °C. Growth is the metal's atoms a nm² in the last cycle, and counts from 0.15. It's unlimited, as in chemical vapour deposition, if it's over 30 or if a dose of the precursor by itself still deposits over a quarter as much after 200 to 1,900 s of it, on the shared steps, which lack any traps or routes that this cycle's add. That deposit may then still be changing, by tenfold or more. What one reactant deposits otherwise is named at about that share, and etching is a net loss of the metal. Such rates assume an endless supply of gas. Self-limited growth needn't be saturated, since the cycle may clear the residues that stop a reactant by itself. A window is where growth is self-limited, the metal's share of the deposit is within 9 at.% of the film's, the precursor doesn't go on depositing with its residues, and no foreign solid is named. One is named only if it's favoured at the end of every dose (in unlimited growth, of the precursor's), among the elements and the incomplete set of compounds, nearly all binary, that were calculated. The face also has to hold over one atom a nm² of each of its foreign elements, even if only in whole ligands, so a solid may be favoured within a window too. Of several, the one that gains most for each of its atoms is named, though another may be more stable. Wherever growth passed those tests as self-limited, up to five cycles were also run with the precursor's dose 100 times as long, and likewise with that of any co-reactant with Al or Zn. The precursor's part of a deposit is its metal, and that co-reactant's is all the rest. Unless that part was then under 4.5 atoms a nm², or under 7.5 times the usual growth, whole runs followed with the dose 10 and 100 times as long, and one that swings gives its mean. A rise from one length to the next is steep if each usual dose's length adds over 0.15 atoms a nm², and over a quarter of the usual growth. Growth doesn't count as self-limited where that part passes 45 atoms a nm² (80 for the precursor on a metal, with a co-reactant of Si or B, or with one of Al or Zn where the precursor alone deposits under 0.15) with or after a steep rise, even if it then levels off. Where the hundredfold dose gave under 45, but over 13.5 and over 22.5 times the usual growth, a dose 1,000 times as long was run too, which counts only if its own rise is steep. All those runs start from the clean face, which a longer dose can poison sooner, so a rise can be missed. The amounts are given up to 400 °C, and not for the further runs. All four functionals put every checked deposition from a halide, a carbonyl or RuO4 too far uphill, by about half of its enthalpy's mean size, so a lack of growth, or etching, may be false even where they agree.", "doubt": "The precursor's carbon has no sink in the model's main runs, so any that stays shuts the face, and limits the growth by assumption. A lack of deposition by the precursor alone, or a window's upper end, is therefore no sign that it's stable. In the other limit, if its carbon can also become graphite with no barrier, which may be too easy, the precursor alone first goes on depositing at 625 °C in rev-vdW-DF2. Only bare C atoms and chains become graphite, so any other fragments can jam the face, and delay that by over 100 K. Near or below the simulated amounts of Nb(Cp)*, Cl* and Si*, DFT's layers rebuild the face or react, so their saturation is unsure, and a real face may go on reacting.", "rev-vdW-DF2": {"outcomes": {"50 to 150 °C": "no growth of NbSi2", "175 °C": "no growth of NbSi2, with solid Nb6C5 favoured", "200 to 325 °C": "no growth of NbSi2, with solid NbC favoured", "350 to 450 °C": "etching, with solid C favoured", "475 °C": "etching, with solid NbC favoured; a dose converts or removes nearly all of the main solid within reach, so the amounts may depend on that assumed depth", "500 to 650 °C": "etching, with solid C favoured; a dose converts or removes nearly all of the main solid within reach, so the amounts may depend on that assumed depth"}, "°C": [100, 150, 200, 250, 300, 350, 400], "Nb in a cycle": [0, 0, -0.0053, -0.02, -0.042, -0.25, -0.94], "Si in a cycle": [0, 0, -0.011, -0.041, -0.085, -0.51, -1.9], "Nb from the precursor alone, with no sink for its carbon": [0, 0, 0, 0, 0, 0, 0], "Nb from the precursor alone, if its residues can form solids, and its carbon graphite, with no barrier": [0, 0, 0, 0, 0, 0, 0], "still_changing_in_the_last_cycle": "100 °C", "C left in broken ligands by its first dose": [13, 13, 13, 16, 20, 20, 18], "at_325_°C_where_the_cycles_give_no_growth": {"left_on_each_nm2": {"Cl*": 3.8, "Nb(cyclo[CCHCHCHCH])*": 2.3, "CHCHCHCC*": 1.4, "CCC*": 0.33}}}, "r²SCAN+rVV10": {"outcomes": {"50 to 175 °C": "no growth of NbSi2", "200 to 225 °C": "no growth of NbSi2, with solid Nb6C5 favoured", "250 to 350 °C": "no growth of NbSi2, with solid SiC favoured", "375 to 400 °C": "no growth of NbSi2, with solid NbC favoured", "425 to 550 °C": "etching, with solid NbC favoured", "575 °C": "etching, with solid NbC favoured; a dose converts or removes nearly all of the main solid within reach, so the amounts may depend on that assumed depth", "600 to 650 °C": "etching, with solid C favoured; a dose converts or removes nearly all of the main solid within reach, so the amounts may depend on that assumed depth"}, "°C": [100, 150, 200, 250, 300, 350, 400], "Nb in a cycle": [0, 0, 0, -0.0096, -0.021, 0, -0.062], "Si in a cycle": [0, 0, 0, -0.019, -0.042, 0, -0.12], "Nb from the precursor alone, with no sink for its carbon": [0, 0, 0, 0, 0, 0, 0], "Nb from the precursor alone, if its residues can form solids, and its carbon graphite, with no barrier": [0, 0, 0, 0, 0, 0, 0], "C left in broken ligands by its first dose": [14, 13, 13, 13, 18, 23, 21], "at_400_°C_where_the_cycles_give_no_growth": {"left_on_each_nm2": {"Nb(cyclo[CCHCHCHCH])*": 3.6, "Cl*": 1.7, "Si*": 1.1, "cyclo[CCCHCHCH]*": 0.12}}}, "optB88-vdW": {"outcomes": {"50 to 100 °C": "no growth of NbSi2", "125 to 175 °C": "no growth of NbSi2, with solid Nb6C5 favoured", "200 to 275 °C": "no growth of NbSi2, with solid NbC favoured", "300 to 325 °C": "etching, with solid NbC favoured", "350 to 375 °C": "etching, with solid C favoured", "400 to 425 °C": "etching, with solid NbC favoured; a dose converts or removes nearly all of the main solid within reach, so the amounts may depend on that assumed depth", "450 to 650 °C": "etching, with solid C favoured; a dose converts or removes nearly all of the main solid within reach, so the amounts may depend on that assumed depth"}, "°C": [100, 150, 200, 250, 300, 350, 400], "Nb in a cycle": [0, 0, -0.0095, -0.052, -0.19, -0.82, -2.6], "Si in a cycle": [0, -0.0086, -0.021, -0.1, -0.39, -1.6, -5.3], "Nb from the precursor alone, with no sink for its carbon": [0, 0, 0, 0, 0, 0, 0], "Nb from the precursor alone, if its residues can form solids, and its carbon graphite, with no barrier": [0, 0, 0, 0, 0, 0, 0], "where_the_film_loses_almost_only_Si,_which_can't_last": "150 to 175 °C", "C left in broken ligands by its first dose": [13, 12, 11, 10, 14, 17, 16], "at_275_°C_where_the_cycles_give_no_growth": {"left_on_each_nm2": {"Cl*": 5.0, "CHCHCHCC*": 1.8, "Nb(Cp)*": 1.4, "Nb(cyclo[CCHCHCHCH])*": 0.66}}}, "RPBE": {"outcomes": {"50 to 650 °C": "no growth of NbSi2"}, "°C": [100, 150, 200, 250, 300, 350, 400], "Nb in a cycle": [0, 0, 0, 0, 0, 0, 0], "Si in a cycle": [0, 0, 0, 0, 0.0065, 0.0056, 0], "Nb from the precursor alone, with no sink for its carbon": [0, 0, 0, 0, 0, 0, 0], "Nb from the precursor alone, if its residues can form solids, and its carbon graphite, with no barrier": [0, 0, 0, 0, 0, 0, 0], "still_changing_in_the_last_cycle": "350 to 375 and 550 to 650 °C", "where_the_film_loses_almost_only_Si,_which_can't_last": "450 to 525 °C", "C left in broken ligands by its first dose": [0, 0, 0, 0, 0, 0, 0], "at_400_°C_where_the_cycles_give_no_growth": {"left_on_each_nm2": {"Si*": 2.0}}}, "rev-vdW-DF2, if every adsorbate crowds every other": {"50 to 125 °C": "no growth of NbSi2", "150 °C": "no growth of NbSi2, with solid Nb6C5 favoured", "175 to 275 °C": "no growth of NbSi2, with solid NbC favoured", "300 to 575 °C": "no growth of NbSi2, with solid C favoured", "600 °C": "no growth of NbSi2, with solid NbC favoured", "625 to 650 °C": "self-limited growth, off the film's composition, with solid Nb6C5 favoured"}, "rev-vdW-DF2, if a metal atom can join or leave the film with one halogen, as at a kink": {"50 to 150 °C": "no growth of NbSi2", "175 °C": "no growth of NbSi2, with solid Nb6C5 favoured", "200 to 325 °C": "no growth of NbSi2, with solid NbC favoured", "350 to 450 °C": "etching, with solid C favoured", "475 °C": "etching, with solid NbC favoured; a dose converts or removes nearly all of the main solid within reach, so the amounts may depend on that assumed depth", "500 to 650 °C": "etching, with solid C favoured; a dose converts or removes nearly all of the main solid within reach, so the amounts may depend on that assumed depth"}}, "one_simulated_cycle": {"about": "Cycle 100 of rev-vdW-DF2's simulation at 400 °C, on each nm². Only the largest amounts are given.", "doses": [{"dose": "NbH3Cp2", "gases_given_off_less_taken_up": {"H2(g)": 0.018, "NbH3Cp2(g)": -0.0066}, "left_after_its_purge": {"Nb(cyclo[CCHCHCHCH])*": 3.2, "Si*": 1.6, "CCC*": 0.84, "Cl*": 0.44}, "change_in_solids": {}}, {"dose": "SiHCl3", "gases_given_off_less_taken_up": {"SiCl2(g)": 21, "SiHCl3(g)": -19, "HCl(g)": 6.4, "H2(g)": 6.1, "NbCl4(g)": 0.79, "NbCl5(g)": 0.16, "SiH2Cl2(g)": 0.013}, "left_after_its_purge": {"Cl*": 4.9, "Nb(cyclo[CCHCHCHCH])*": 3.2, "CCC*": 0.85, "SiCl*": 0.052}, "change_in_solids": {"NbSi2(s)": 0.21, "Nb5Si3(s)": -0.21, "Nb3Si2(s)": -0.058}}, {"dose": "H2", "gases_given_off_less_taken_up": {"HCl(g)": 4.6, "H2(g)": -2.3, "CH3CCH(g)": 0.014}, "left_after_its_purge": {"Nb(cyclo[CCHCHCHCH])*": 3.2, "Si*": 1.6, "CCC*": 0.83, "Cl*": 0.44}, "change_in_solids": {"NbSi2(s)": -1.1, "Nb5Si3(s)": 0.21, "Nb3Si2(s)": 0.058}}], "atoms_still_piling_up_in_each_cycle": {"H": 0.025, "Nb": 0.0066, "C": 0.0063}}, "simulated_window_up_to_400_°C": {"rev-vdW-DF2": "none", "r²SCAN+rVV10": "none", "optB88-vdW": "none", "RPBE": "none", "agreement": "No functional has one.", "rev-vdW-DF2, if every adsorbate crowds every other": "none", "rev-vdW-DF2, if a metal atom can join or leave the film with one halogen, as at a kink": "none"}}